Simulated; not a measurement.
{"formula": "NiPt6Ga2", "space_group": "C2/m", "property": "electric field gradients and quadrupole couplings", "method": {"name": "r²SCAN", "program": "our DFT code", "known_error": "These runs use our DFT code's usual PAW data, as the ground state did."}, "notes": ["The gradients are for atoms at rest. Vzz is the tensor's principal value of largest size. A coupling is the size of eQVzz/h, for the isotope's tabulated quadrupole moment Q (Stone, IAEA, INDC(NDS)-0833, 2021). A site's number counts its element's sites in the structure's order.", "Spin–orbit coupling is left out, which can move the gradients at and beside Pt. In our tests it moved some heavy elements' by next to nothing, and Bi's in Bi₂Se₃ by over half.", "The gradients are those of the magnetic state, whose order, uneven filling of the orbitals or slight distortion can give a site a gradient or an asymmetry that the structure's symmetry forbids. Where it makes a site's atoms differ, the largest is given. An NQR line leaves out the hyperfine field of that order, which would split it.", "The remaining notes are on the crystal's structure and ground state.", "r²SCAN can give a metal moments that are too large, or that the real one lacks, and can choose the wrong order."], "caution": "Some of these results are doubtful; see the notes after them.", "structure": {"cell": {"a": 8.532, "b": 4.015, "c": 8.064, "beta": 107.43}, "sites": [["Ni", "2a", 0, 0, 0], ["Pt", "4i", 0.0031, 0, 0.6818], ["Pt", "4i", 0.3331, 0, 0.4395], ["Pt", "4i", 0.348, 0, 0.0885], ["Ga", "4i", 0.3284, 0, 0.7663]], "relaxed_in": "r²SCAN", "starting_structure": "a calculated one from the Alexandria database"}, "values": {"sites": {"Ni": {"Vzz_1e21_V_per_m2": -2.8, "asymmetry": 0.12, "isotope": "61Ni", "quadrupole_coupling_size_MHz": 11.0, "highest_NQR_line_MHz": 5.49}, "Pt1": {"Vzz_1e21_V_per_m2": 6.13, "asymmetry": 0.29, "Vzz_axis": "at 33° to its shortest bond (to Ni)"}, "Pt2": {"Vzz_1e21_V_per_m2": -7.84, "asymmetry": 0.85, "Vzz_axis": "at 62° to its shortest bond (to Ga)"}, "Pt3": {"Vzz_1e21_V_per_m2": 12.6, "asymmetry": 0.09, "Vzz_axis": "at 48° to its shortest bond (to Ga)"}, "Ga": {"Vzz_1e21_V_per_m2": 3.22, "asymmetry": 0.75, "isotope": "69Ga", "quadrupole_coupling_size_MHz": 13.3, "highest_NQR_line_MHz": 7.24}}}, "ground_state": {"method": "r²SCAN", "program": "our DFT code", "energy_above_hull_meV_per_atom": 66, "magnetic_order": "antiferromagnetic"}, "notes_on_the_results": {"notes": ["By Löwdin's projections in our DFT code, Pt1's d orbitals hold 9.02 electrons, and dxy + dx²−y² − (dxz + dyz)/2 − dz² is +0.01, with z along the axis of Vzz; Pt2's d orbitals hold 9.03 electrons, and dxy + dx²−y² − (dxz + dyz)/2 − dz² is 0.00, with z along the axis of Vzz; Pt3's d orbitals hold 9.03 electrons, and dxy + dx²−y² − (dxz + dyz)/2 − dz² is −0.07, with z along the axis of Vzz. These counts move charge from anions to cations, so they compare only between sites with like neighbours, and to about 0.03 electron. A positive imbalance makes Vzz more positive, but uneven p orbitals, which aren't counted, often outweigh it.", "The gradient at Pt1, Pt2 and Pt3 is what is left of large parts that cancel.", "The gradient at Ni is less sure than the known error says. In our repeats of gradients over 0.3 × 10²¹ V/m² that passed our other checks, our DFT code's and VASP's sizes differed by over a quarter at 17 of 48 sites of Ni, against 4% of the sites of most other elements.", "At Ni and Ga, a coarser mesh of k-points may change the gradient by up to a quarter, or by 0.04 × 10²¹ V/m² where it is small.", "We haven't compared a gradient at Pt1, Pt2 and Pt3 with measurement, so the known error doesn't cover it.", "Where the asymmetry is near 1, Vzz's sign and axis say little."]}, "run_times": {"this_property": ["Our DFT code, r²SCAN single point with electric field gradients (18 atoms, 768 k-points, spin-polarised): 5.5 min on 16 vCPUs (Intel Xeon).", "Our DFT code, r²SCAN single point with electric field gradients on a coarser k-mesh as a check (18 atoms, 400 k-points, spin-polarised): 89 s on 16 vCPUs (Intel Xeon).", "Our DFT code, r²SCAN single point (18 atoms, 392 k-points, spin-polarised): 64 s on 16 vCPUs (AMD EPYC).", "Together these used 2.1 vCPU-hours."]}}